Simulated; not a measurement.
{"formula": "Ba3La2Ti2Nb2O15", "space_group": "P-3m1", "property": "relaxed structure and formation energy", "method": {"name": "r²SCAN", "program": "dft", "known_error": "On oxides and halides in our tests, it missed measured formation enthalpies by 0.07 eV per atom and volumes by 1% on average. Its competing phases and elements may have used any of our builds. Put on one zero, their energies agreed within 0.13 meV per atom in nine of ten, but about one magnetic run in fifty ended in another state."}, "notes": ["A learned potential took the relaxation's first steps, and DFT finished it. No distortion of lower symmetry was looked for, except any that an order of spins or orbitals brings, so the crystal may be unstable against one.", "The hull is built from a list of measured and predicted phases of these elements, in the same method. Most of those were relaxed by a learned potential and then loosely by DFT, which in a few left the potential's cell as it was.", "In our tests the cohesive energies of 22 transition metals missed by 0.4 eV per atom on average, and a compound carries its elements' errors in proportion.", "A label such as Ba1 counts that element's sites, in the structure's order.", "Our list of phases has no other structure of this formula, so none was compared.", "The relaxed crystal is itself among the listed phases, one from the Materials Project.", "The gap in r²SCAN is typically 20 to 30% too narrow, by our tests."], "structure": {"cell": {"a": 5.666, "c": 11.586}, "sites": [["Ba", "1a", 0, 0, 0], ["Ba", "2d", "1/3", "2/3", 0.4231], ["La", "2d", "1/3", "2/3", 0.7877], ["Ti", "2d", "1/3", "2/3", 0.0976], ["Nb", "2c", 0, 0, 0.3078], ["O", "3e", 0.5, 0, 0], ["O", "6i", 0.169, 0.831, 0.1927], ["O", "6i", 0.1706, 0.8294, 0.6197]], "relaxed_in": "r²SCAN", "before_relaxation": {"source": "a calculated one from the Materials Project", "space_group": "P-3m1", "cell": {"a": 5.725, "c": 11.76}, "sites": [["Ba", "1a", 0, 0, 0], ["Ba", "2d", "1/3", "2/3", 0.4239], ["La", "2d", "1/3", "2/3", 0.7872], ["Ti", "2d", "1/3", "2/3", 0.0966], ["Nb", "2c", 0, 0, 0.3053], ["O", "3e", 0.5, 0, 0], ["O", "6i", 0.1692, 0.8308, 0.1914], ["O", "6i", 0.1717, 0.8283, 0.6213]]}}, "values": {"formation_energy_eV_per_atom": -3.38, "energy_above_hull_meV_per_atom": 28, "cohesive_energy_eV_per_atom": 6.66, "band_gap_eV": 2.95, "gap_is_direct": false, "least_direct_gap_eV": 2.97, "density_g_per_cm3": 6.24, "volume_Å3_per_atom": 13.42, "magnetic_order": "none", "dimensions_of_bonding": 3, "is_polar": false, "nearest_neighbours_Å": {"Nb–O": 1.87, "Ti–O": 1.95, "La–O": 2.52, "Ba–O": 2.78}, "neighbours": {"Ba1": "12 O (6 at 2.78 and 6 at 2.83 Å) [BaO₁₂ cuboctahedron]", "Ba2": "12 O (3 at 2.78, 6 at 2.88 and 3 at 3.12 Å) [BaO₁₂ anticuboctahedron]", "La": "12 O (3 at 2.52, 6 at 2.84 and 3 at 2.95 Å) [LaO₁₂ cuboctahedron]", "Ti": "6 O (3 at 1.95 and 3 at 1.99 Å) [TiO₆ octahedron]", "Nb": "6 O (3 at 1.87 and 3 at 2.13 Å) [NbO₆ octahedron, uneven bonds, angles 85 to 101°]", "O1": "2 Ti at 1.99 Å (180° apart), 2 Ba at 2.83 Å and 2 La at 2.95 Å", "O2": "1 Ti at 1.95 Å, 1 Nb at 2.13 Å (Ti–O–Nb 175°), 2 Ba at 2.78 and 3.12 Å and 2 La at 2.84 Å", "O3": "1 Nb at 1.87 Å, 1 La at 2.52 Å and 3 Ba (1 at 2.78 and 2 at 2.88 Å)"}, "shortest_distances_of_other_pairs_Å": {"La–Nb": 3.45, "Ba–Ti": 3.46, "La–Ti": 3.53, "Ba–Nb": 3.53, "Ba–Ba": 3.73, "Ti–Ti": 3.98}, "lowest_mixture_of_other_formulas": [{"formula": "Ba5Nb4O15", "space_group": "P-3m1", "share_of_atoms": 0.5, "formation_energy_eV_per_atom": -3.21, "structure_is_from": "the Materials Project"}, {"formula": "BaLa2Ti3O10", "space_group": "P2_1/m", "share_of_atoms": 0.333, "formation_energy_eV_per_atom": -3.571, "structure_is_by_analogy": true}, {"formula": "La2TiO5", "space_group": "Pnma", "share_of_atoms": 0.167, "formation_energy_eV_per_atom": -3.678, "structure_is_from": "the Materials Project"}], "energy_above_that_mixture_meV_per_atom": 28}, "notes_on_the_results": {"notes": ["Through its 12 O, Ba1 shares faces with 6 La, 6 Ti and 2 Nb, and corners with 12 Ba. Through its 12 O, Ba2 shares faces with 3 Ba, 4 La, 1 Ti and 3 Nb, and corners with 9 Ba and 3 Nb. Through its 12 O, La shares faces with 7 Ba, 4 Ti and 3 Nb, and corners with 9 La. Through its 6 O, Ti shares faces with 4 Ba and 4 La, and corners with 3 Ti (Ti–O–Ti 180°) and 3 Nb. Through its 6 O, Nb shares faces with 4 Ba and 3 La, and corners with 3 Ba and 3 Ti.", "The formation energy is relative to bcc Ba, double hcp La, ω-Ti (lower in r²SCAN than its usual form), bcc Nb and O₂ molecules.", "No moments survive from a start with parallel spins.", "The band gap is indirect, from A to Γ. At their nearest, the two edges' k-points lie 0.27 Å⁻¹ apart. The least direct gap lies at Γ."]}, "run_times": {"relaxation_and_ground_state": ["The learned potential PET-MAD, first guess at the structure, which DFT may not use (24 atoms): 14 s on 4 vCPUs (AMD EPYC).", "r²SCAN single point (24 atoms, 36 k-points, spin-polarised): 20 s on 4 vCPUs (AMD EPYC).", "r²SCAN single point (24 atoms, 196 k-points): 11 s on 16 vCPUs (AMD EPYC).", "r²SCAN relaxation (24 atoms, 36 k-points, 7 steps): 16 s on 16 vCPUs (AMD EPYC).", "r²SCAN single point with band energies (24 atoms, 36 k-points, bands at 51 k-points): 11 s on 16 vCPUs (AMD EPYC).", "r²SCAN single point with band energies (24 atoms, 36 k-points, bands at 13 k-points): 18 s on 4 vCPUs (AMD EPYC).", "Together these used 14 vCPU-minutes."]}}